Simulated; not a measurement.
{"formula": "ZnBeS2", "space_group": "P3m1", "property": "effective masses", "method": {"name": "r²SCAN without spin–orbit coupling or phonons, as the bare bands' conductivity masses, averaged over each edge's carriers at 300 K", "program": "The DFT code and BoltzTraP2 26.3.1", "known_error": "In our tests against HSE06 with spin–orbit coupling, r²SCAN's mean masses were 8% off for the electrons of 12 semiconductors and 13% off for the holes of nine, which were mostly too light."}, "notes": ["A carrier's mass is the harmonic mean over directions.", "The distance to the next band is the least at one k-point, among the states within 0.1 eV of the edge.", "Spin–orbit coupling splits a degenerate valence top, and can make the holes' density-of-states mass lighter.", "Coordinates of k are in the reciprocal axes of the conventional cell.", "The remaining notes are on the crystal's structure and ground state.", "The gap in r²SCAN is typically 20 to 30% too narrow, by our tests."], "caution": "The crystal's structure or ground state is in some doubt; see the notes after the results.", "structure": {"cell": {"a": 3.62, "c": 5.992}, "sites": [["Zn", "1a", 0, 0, 0], ["Be", "1b", "1/3", "2/3", 0.4965], ["S", "1a", 0, 0, 0.3864], ["S", "1b", "1/3", "2/3", 0.8468]], "relaxed_in": "r²SCAN", "starting_structure": "a calculated one from the Alexandria database"}, "values": {"electron_mass_mₑ": 0.52, "electron_masses_by_direction_mₑ": {"in the ab plane": 0.47, "along c": 0.69}, "electron_density_of_states_mass_mₑ": 1.9, "effective_density_of_conduction_states_at_300_K_per_cm3": 6.5e+19, "conduction_bottom_at": "near k = (0.46, 0, 0.37)", "distance_to_the_next_conduction_band_eV": 0.78, "hole_mass_mₑ": 1.0, "hole_masses_by_direction_mₑ": {"in the ab plane": 0.85, "along c": 1.9}, "hole_density_of_states_mass_mₑ": 1.8, "effective_density_of_valence_states_at_300_K_per_cm3": 5.8e+19, "valence_top_at": "Γ", "distance_to_the_next_valence_band_eV": 0.0}, "ground_state": {"method": "r²SCAN", "program": "dft", "energy_above_hull_meV_per_atom": 56, "magnetic_order": "none"}, "notes_on_the_results": {"notes": ["Two bands meet at the valence top, to within 5 meV.", "The remaining notes are on the crystal's structure and ground state.", "Another structure of this formula, one from the Materials Project in space group R3m, lies 5 meV per atom below the crystal."]}, "run_times": {"this_property": ["r²SCAN single point with band energies, 6 runs (4 atoms, 196 k-points): from 4 s (bands at 1 k-point) to 9 s (bands at 320 k-points) on 4 vCPUs, summing to 43 s.", "BoltzTraP2, band interpolation and Boltzmann transport (4 atoms, 3 bands, 586 irreducible k-points): 9 s on 4 vCPUs (Intel Xeon).", "Together these used 3.5 vCPU-minutes."]}}